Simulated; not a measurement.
{"formula": "LiCeGe2", "space_group": "Pnma", "property": "Bader charges", "method": {"name": "r²SCAN, with Bader's analysis of the density", "program": "our DFT code", "known_error": "In our tests on over 100 crystals, our DFT code's and VASP's mean charges of an element differed by 0.01 e in the median, and by about 0.3 e at most, in perchlorates, where our DFT code's match a calculation with all the electrons."}, "notes": ["Sites are numbered by element in the order of the structure's list, and are given only where an element's atoms differ by 0.05 e or more.", "A Bader charge is not an oxidation state: in a salt it's usually smaller, and in an alloy it also counts how the atoms share the space.", "Our own script averages the atoms' charges, and gives any maximum of the density on a bond between two like atoms of a non-metal or metalloid to those atoms.", "Electrons between the atoms, as in an electride, count as an atom's unless the density has a maximum there.", "The remaining notes are on the crystal's structure and ground state.", "r²SCAN leaves the 4f electron of trivalent Ce at the Fermi level, which can make an insulator a metal. A partly filled 4f shell has several states in r²SCAN, and a calculation can end in one that is up to 0.1 eV per atom above the lowest.", "r²SCAN can give a metal moments that are too large, or that the real one lacks, and can choose the wrong order."], "caution": "The crystal's structure or ground state is in some doubt; see the notes after the results.", "values": {"mean_charges_e": {"Li": 0.85, "Ce": 1.42, "Ge": -1.13}, "charges_of_unlike_sites_e": {"Ge1": -1.21, "Ge2": -1.06}, "mean_basin_volumes_Å3": {"Li": 3.6, "Ce": 22.9, "Ge": 28.7}}, "structure": {"cell": {"a": 7.874, "b": 3.974, "c": 10.73}, "sites": [["Li", "4c", 0.0087, 0.25, 0.1082], ["Ce", "4c", 0.3646, 0.25, 0.8671], ["Ge", "4c", 0.2757, 0.25, 0.5687], ["Ge", "4c", 0.3403, 0.25, 0.1858]], "relaxed_in": "r²SCAN", "starting_structure": "a measured one from the Crystallography Open Database"}, "ground_state": {"method": "r²SCAN", "program": "our DFT code", "energy_above_hull_meV_per_atom": 0, "magnetic_order": "ferromagnetic", "kind_of_order_is_decided_in_this_method": false}, "notes_on_the_results": {"notes": ["The remaining notes are on the crystal's structure and ground state.", "The magnetic order is undecided, since the lowest states are too close to rank with confidence."]}, "run_times": {"this_property": ["Our DFT code, r²SCAN single point with Bader charges (16 atoms, 336 k-points, spin-polarised): 2.3 min on 16 vCPUs (AMD EPYC)."]}}